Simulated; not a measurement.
{"formula": "Pd8SnBi2", "space_group": "Immm", "property": "Mössbauer parameters", "of": {"nucleus": "119Sn"}, "method": {"name": "r²SCAN", "program": "dft", "known_error": "In our tests its isomer shifts missed 27 measured ones by 0.12 mm/s on average, and its splittings were typically a quarter off, and too large for tin(II)."}, "notes": ["The parameters are for atoms at rest. Velocities are for the γ ray of 23.87 keV. The splitting has the sign of eQVzz, for the excited level's tabulated quadrupole moment Q of −132 mb (Stone, IAEA, INDC(NDS)-0833, 2021).", "The isomer shift is against CaSnO₃ or SnO₂, from the density at the nucleus by a straight line that is fitted to the measured shifts of 27 sites. How well it ranks similar crystals hasn't been tested.", "Spin–orbit coupling is left out, which can move the gradients at and beside Sn and Bi. In our tests it moved some heavy elements' by next to nothing, and Bi's in Bi₂Se₃ by over half."], "values": {"sites": {"Sn": {"isomer_shift_mm_per_s": 1.48, "quadrupole_splitting_mm_per_s": 0.3, "Vzz_1e21_V_per_m2": -3.36, "asymmetry": 0.7, "Vzz_axis": "along b"}}}, "structure": {"cell": {"a": 3.99, "b": 8.04, "c": 12.165}, "sites": [["Pd", "4g", 0, 0.2429, 0], ["Pd", "4i", 0, 0, 0.1669], ["Pd", "8l", 0, 0.2506, 0.3357], ["Sn", "2b", 0, 0.5, 0.5], ["Bi", "4j", 0.5, 0, 0.3443]], "relaxed_in": "r²SCAN", "starting_structure": "a calculated one from the Alexandria database"}, "ground_state": {"method": "r²SCAN", "program": "dft", "energy_above_hull_meV_per_atom": 28, "magnetic_order": "none"}, "notes_on_the_results": {"notes": ["At Sn, a coarser mesh of k-points changes the quadrupole splitting by 0.02 mm/s.", "By Löwdin's projections, Sn's valence shell holds 1.35 s and 2.64 p electrons, of which the p orbital along the axis of Vzz holds 0.94 electrons, and the two across it 0.85 each on average. These counts move charge from anions to cations, so they compare only between sites with like neighbours, and to about 0.03 electron. In our tests an imbalance of under 0.2 electron followed the gradient poorly. In a few test crystals an s electron was worth about +3.6 mm/s of shift, and a p electron −0.4."]}, "run_times": {"this_property": ["r²SCAN single point with electric field gradients (11 atoms, 1,080 k-points): 29 s on 16 vCPUs (Intel Xeon).", "r²SCAN single point with electric field gradients (11 atoms, 432 k-points): 18 s on 4 vCPUs (AMD EPYC).", "r²SCAN single point (11 atoms, 432 k-points): 25 s on 4 vCPUs (AMD EPYC).", "Together these used 11 vCPU-minutes."]}}